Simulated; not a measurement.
{"title": "Selective deposition: WCl₅ [tungsten pentachloride] on a layer of the inhibitor aniline on amorphous Al₂O₃ with 7.2 OH per nm²", "layer": {"each_molecule_binds_by": "aniline + OH* → C₆H₆N* + H₂O", "molecules_in_the_full_cell": 5, "molecules_per_nm2": 4.5, "note": "The layer is taken as given here, whether or not it would form and last at a process's temperature."}, "notation": "A star marks what is bound to the surface, and an inhibitor's group is written as its formula in square brackets.", "series": [{"series": "Selective deposition: WCl₅ [tungsten pentachloride] on a layer of aniline on each surface", "what_changes": "the surface"}, {"series": "Selective deposition: each precursor on a layer of aniline on amorphous Al₂O₃ with 7.2 OH per nm²", "what_changes": "the precursor"}, {"series": "Selective deposition: WCl₅ [tungsten pentachloride] on a layer of each inhibitor on amorphous Al₂O₃ with 7.2 OH per nm²", "what_changes": "the inhibitor"}], "method": {"slab": "The slab was cut from a glass that the learned potential PET-MAD-S 1.6 quenched from the melt, and that r²SCAN+rVV10 relaxed to zero stress. Its lower part is held, and carries three split water molecules. That potential placed the water, and annealed the slab, and r²SCAN+rVV10 then chose among several forms. Learned potentials proposed the layer's packing. For this record DFT relaxed all but the 52 held atoms of the slab's 166 (Al₃₆C₃₀H₃₉N₅O₅₆), in a periodic cell of 10.36 by 10.70 Å at 90° (1.11 nm²) that is 32.5 Å high. Those atoms and that height are the full layer's.", "dft": "Plane-wave PAW DFT, with a cutoff of 540 eV (around which the plane waves fade out), the Γ point alone, Gaussian smearing of 0.01 eV and a dipole correction. Each gas is one molecule in a box, at the same cutoff. Structures were converged on r²SCAN+rVV10's own forces, to 0.05 eV/Å, or at worst 0.1, unless a doubt says otherwise, by our optimiser, in which a learned potential only chooses the next point. Each energy is then a single point with a search for lower electronic states, magnetic ones included. The values in HSE06-D3(BJ), optB88-vdW and rev-vdW-DF2 are such single points on r²SCAN+rVV10's structures, and not those methods' own minima or saddles.", "search": "The structures were proposed by the potential PET-MAD (PET-MAD-S 1.6, learned from r²SCAN without spin), with D3(BJ) added. For binding, the whole precursor was dropped on the layer from up to 32 starts, and the lowest were briefly annealed with the layer. A reaction's own start counts as bound too, unless the potential's way in to it has a hump that would hinder it. A lower start behind such a hump is noted, or listed as a reaction if it binds by over 1.8 eV. Each search's energies count from the lowest, in DFT, of a few forms of the layer alone, among them any lower one that it had itself made. These reactions were searched, unless a note says otherwise: the sort that is fastest on the clean face and up to two others, at the roomiest places that the layer leaves, and the likeliest of a few sorts of attack on the inhibitor. For each, the precursor was lowered into the layer from up to 32 starts, held with its bonds half made, and annealed. The lowest structures were climbed to saddles, or scanned along those bonds. Where the top was low, the precursor was also drawn back out by stages, to look for a higher point on its way in. DFT then converged the best path's top and its products, but didn't follow the path between them. A saddle has a negative curvature in DFT along the reacting bonds, and may have soft unstable motions besides. Where none was reached, the top is a structure that springs held, without the springs' energy, which can lie above or below the true saddle. Where the way in has a top too, the values are for the one whose free energy at 500 K is estimated to be higher, and each rate takes whichever is higher by its own method and temperature. One search or more was repeated with springs that keep the face's reacting atoms or the attacked inhibitor in place, as its first path had strayed. That can also bar a real path, such as one that pulls an atom out of the face. A second learned potential also annealed some of the best structures, and its structure is used where DFT found that clearly lower. A lower pose or path, or another reaction altogether, may exist.", "warnings": "The optimiser's points go through the program's interface for dynamics, which can warn of a trajectory's energy whenever the search jumps to an unrelated structure. A real change of electronic state at a given structure shows against its single point, and is then listed as a doubt.", "states": "All of these are r²SCAN+rVV10's, unless a key names another method. An atom's number is its place in the cell, and a bonded neighbour is any atom within about 1.3 times the sum of the covalent radii, which at a saddle can be a mere contact. Energies count from the surface before the step, with any arriving gas far away. Atoms' moments are Hirshfeld's. A slab's gap and edges are those of the whole thin slab at its k-points, surface states and underside included, so they aren't the material's own. The dipole is the whole cell's, and is positive where its positive end is on top. The room above a site is the mean distance to the inhibitors' nearest heavy atom from points 1.5, 3 and 4.5 Å above it, each counted up to 6 Å. Positions are those of the precursor and the atoms that hold it, with the vacuum along +z.", "rates": "Rates are by transition-state theory, from each named method's energies on r²SCAN+rVV10's structures, with a value for each temperature. The spread is the range of the methods' logarithms. rev-vdW-DF2 and optB88-vdW are close kin, so their agreement shows little. Gases are ideal, with their translation, rigid rotation, symmetry number and spin. Calculated vibrations are r²SCAN+rVV10's harmonic ones, of the whole molecule and of the surface's light atoms that it engages. A small imaginary one counts as real, and any under 50 cm⁻¹ is raised to that. Vibrations from the clean face are r²SCAN+rVV10's harmonic ones for the same sort of state without the inhibitor, so they leave out any entropy that crowding takes. Estimated vibrations come from a rule of ours, which turns a gas's rigid motions into soft vibrations and is fitted to calculated ones, so their prefactors are only typical ones. On 919 calculated states, most of them outside that fit, it misses the free energy's thermal part by 12% on average (about 13-fold in a rate at 280 °C), and by far more with bulky ligands, so it's shifted to match a like calculated state where there is one. Every site is taken to cover 0.2 nm², to match the calculated one, to ignore its neighbours and to trap each molecule that strikes it while it's empty. Desorption follows from that by detailed balance. “At once” marks a constant over kT/h, about 10¹³ s⁻¹, where this theory fails and no spread is given. A reaction's rate is how fast an unreacted site is converted for good, if that were its only reaction. A product can fall back until its by-product leaves, or until a further step uses it up, which is assumed to take a second. Only the time that a site spends unreacted is counted, so a rate can exceed that step's. The rate includes the wait for a molecule, so it can't exceed the collisions, and methods that all reach that limit may still differ on the barrier. Tunnelling, other conformers and a weakly bound molecule's free gliding are left out, so the spread isn't the whole error. These are single steps on an ideal face, and not rates of growth."}, "known_errors": ["This method's transition states missed our check against measurements: r²SCAN+rVV10 put 18 of 19, mostly of small molecules on silicon and metals, lower against the gas than experiments do, and was off by 0.38 eV on average (76% of their mean size, or 3.7 decades in a rate at 250 °C), and rev-vdW-DF2 by 0.30 eV (59%). A second check judged r²SCAN+rVV10's mean errors by pass marks that we fixed beforehand. Its measurements are mostly of small molecules, and its desorptions mostly of weakly bound ones, near 200 K. The 55 free-energy barriers to desorption from metals were 22% off, mostly too high, which passes, but is no better than guessing one value for all (rev-vdW-DF2 was 30% off, mostly too low, and misses). Without Au and Ag r²SCAN+rVV10's error is 32%, which would miss. The 31 on bare oxides and graphite were 18% off, which passes (rev-vdW-DF2 was 29% off, and misses). The 20 prefactors of desorption were 1.5 decades off, mostly too high, which only just passes, but is no better than guessing one value for all. The 16 free-energy barriers to a first reaction on metals were 26% off, mostly too low, which misses (rev-vdW-DF2 was 26% off, mostly too low, and misses). The 14 free-energy barriers to a layer's decomposition on metals were 51% off, mostly too high, which misses, and is no better than guessing one value for all (rev-vdW-DF2 was 50% off, and misses). The worst was four times too high, in a perfect layer that left its fragments no free site, and 3 more layers gave no value. The 10 chances that a precursor reacts at a collision were 4.2 decades off, too high in 8, which misses, and is no better than guessing one value for all (rev-vdW-DF2 was 4.0 decades off, too high in 8, and misses). About half of those references are our estimates from the dose that saturates a face, whereas the calculation is for its best site. The 12 chances that H₂ or CH₄ reacts at a collision with a metal were 1.6 decades off, too high in 12, which passes (rev-vdW-DF2 was 1.0 decades off, too high in 10, and passes). The 43 full layers' densities were 27% off, which misses. On metals the outcome was right for 42 of 43 molecules that react on heating, and 18 of 27 that leave whole, which misses. Another 5 of its slowest cases hadn't ended. No rate was checked for a precursor of Mo, Ru or Hf, on a native oxide, or for any precursor on a layer.", "The layer is one packing in a small periodic cell, on an ideal slab, and a missing molecule repeats in every cell. A real layer has a range of gaps, and boundaries and dirt, and can spread aside to make room. A co-reactant can also change it, as by hydrolysing a silane's remaining ligands. So these numbers don't say whether a real film grows. No barrier in a layer has been checked against a measurement.", "Forty cases on layers were searched again, from another seed and with twice the effort. In r²SCAN+rVV10, 76 bound states moved by 0.06 eV on average (5% of the binding), and three were lower by 0.2 to 0.9 eV. 126 reactions' tops moved by 0.15 eV (13% of their mean distance from the gas's level): 12 were lower by 0.2 to 1.3 eV, and 14 higher by 0.2 to 1.0. So the fastest rate at 250 °C moved over a hundredfold on 17 of 75 faces. Both searches share their potentials and their rules for sites, and can miss the same path.", "Outside the rates, energies are electronic ones, extrapolated to no smearing, with no zero-point, thermal or entropy terms and no spin–orbit coupling. They hold for this slab and coverage, and the slab's size wasn't varied for this case.", "These are calculated steps on ideal slabs, and no forecast of whether or where a film grows, even where the methods agree. A rule that we built on such steps called 22 of 50 published cases of selective deposition rightly (44%), where always saying “no selectivity” gets 25.", "The Al₂O₃ slab isn't in its lowest form. The values here count from the slab as it was prepared, unless they say otherwise."], "doubts": ["This is one patch of 1.1 nm² of one glass, whose sites differ from each other and from other patches'."], "on_the_full_layer": {"the_layer_alone": {"room_above_the_roomiest_site_Å": 2.6, "gap_eV": {"r²SCAN+rVV10": 2.14, "HSE06-D3(BJ)": 2.75}, "band_edges_from_the_vacuum_eV": {"r²SCAN+rVV10": {"highest_filled": -4.69, "lowest_empty": -2.55}, "HSE06-D3(BJ)": {"highest_filled": -5.05, "lowest_empty": -2.3}}, "dipole_e_Å": -0.52}, "binding": {"value": {"quantity": "adsorption energy of the whole precursor, which is negative where it binds", "eV": {"r²SCAN+rVV10": -0.44, "HSE06-D3(BJ)": -0.5, "optB88-vdW": -0.59, "rev-vdW-DF2": -0.42}, "agreement": "The slab's 4 methods with dispersion agree on the sign, and span 0.17 eV, or 39% of r²SCAN+rVV10's value."}, "held_by": "no bond or hydrogen bond, going by distances", "shortest_distances_Å": {"its Cl to an inhibitor's H": 2.82}, "height_of_its_W_above_the_undisturbed_layer's_highest_heavy_atom_Å": 3.0, "bader_charge_of_the_bound_molecule_e": -0.18, "notes": ["HSE06-D3(BJ)'s values are less sure, since the program warned of the bound precursor (gap may close)."]}, "reactions": [{"sort": "exchange of its Cl with the face's O–H", "equation": "O–H* + WCl₅ → O–WCl₄* + HCl"}, {"sort": "an attack at the N that anchors the inhibitor, with a ligand going to the face's Al", "equation": "[C₆H₆N]* + WCl₅ → Cl* + [C₆H₆N]WCl₄"}], "not_searched": ["The clean face's reaction WCl₅ → WCl₄* + Cl* wasn't searched here."], "rates": {"celsius": [250, 400, 550], "gas_pressure_Pa": 10, "log10_collisions_with_a_site_per_second": [4.1, 4.0, 4.0], "the_whole_molecule": {"vibrations": "estimated", "entropy_of_adsorption_J_per_mol_K_at_400_C_and_1_bar": -170, "desorption": {"log10_rate_constant_per_second": {"r²SCAN+rVV10": ["at once", "at once", "at once"], "rev-vdW-DF2": ["at once", "at once", "at once"], "optB88-vdW": [12.3, "at once", "at once"], "HSE06-D3(BJ)": ["at once", "at once", "at once"]}}, "log10_share_of_sites_taken_if_it_did_not_react": {"r²SCAN+rVV10": [-9.7, -10.4, -10.8], "rev-vdW-DF2": [-9.9, -10.6, -11.0], "optB88-vdW": [-8.2, -9.3, -9.9], "HSE06-D3(BJ)": [-9.2, -10.0, -10.5], "spread": [1.7, 1.3, 1.1]}}, "reactions": [{"equation": "O–H* + WCl₅ → O–WCl₄* + HCl"}, {"equation": "[C₆H₆N]* + WCl₅ → Cl* + [C₆H₆N]WCl₄, where the inhibitor's group is in square brackets", "vibrations": "estimated", "over_its_transition_state_from_the_bound_molecule": {"log10_prefactor_per_second_at_400_C": 12.1, "arrhenius_activation_energy_eV_at_400_C": {"r²SCAN+rVV10": 2.23, "rev-vdW-DF2": 2.46, "optB88-vdW": 2.42, "HSE06-D3(BJ)": 2.28}, "log10_rate_constant_per_second": {"r²SCAN+rVV10": [-9.4, -4.6, -1.6], "rev-vdW-DF2": [-11.6, -6.3, -3.0], "optB88-vdW": [-11.2, -6.0, -2.7], "HSE06-D3(BJ)": [-9.9, -5.0, -1.9], "spread": [2.2, 1.7, 1.4]}}, "log10_reverse_rate_constant_per_second": {"r²SCAN+rVV10": [-13.3, -7.4, -3.7], "rev-vdW-DF2": [-13.7, -7.7, -3.9], "optB88-vdW": [-14.1, -8.0, -4.2], "HSE06-D3(BJ)": [-15.0, -8.7, -4.7], "spread": [1.7, 1.3, 1.0]}, "desorption_of_its_by_product": "at once", "log10_chance_that_a_colliding_molecule_reacts_before_it_leaves": {"r²SCAN+rVV10": [-23.1, -19.0, -16.4], "rev-vdW-DF2": [-25.6, -21.0, -18.0], "optB88-vdW": [-23.6, -19.4, -16.7], "HSE06-D3(BJ)": [-23.1, -19.0, -16.4], "spread": [2.5, 2.0, 1.6]}, "log10_rate_per_site_per_second_if_it_were_the_only_reaction": {"r²SCAN+rVV10": [-19.1, -15.0, -12.4], "rev-vdW-DF2": [-21.5, -16.9, -14.0], "optB88-vdW": [-19.5, -15.3, -12.7], "HSE06-D3(BJ)": [-19.1, -15.0, -12.4], "spread": [2.4, 1.9, 1.6]}}]}}, "on_the_layer_with_one_molecule_missing": {"doubts": ["Some of these results are doubtful; see the notes after them."], "the_layer_alone": {"room_above_the_roomiest_site_Å": 3.0, "gap_eV": {"r²SCAN+rVV10": 2.18, "HSE06-D3(BJ)": 2.79}, "band_edges_from_the_vacuum_eV": {"r²SCAN+rVV10": {"highest_filled": -4.77, "lowest_empty": -2.59}, "HSE06-D3(BJ)": {"highest_filled": -5.15, "lowest_empty": -2.36}}, "dipole_e_Å": -0.55}, "binding": {"value": {"quantity": "adsorption energy of the whole precursor, which is negative where it binds", "eV": {"r²SCAN+rVV10": -0.68, "HSE06-D3(BJ)": -0.8, "optB88-vdW": -0.81, "rev-vdW-DF2": -0.56}, "agreement": "The slab's 4 methods with dispersion agree on the sign, and span 0.25 eV, or 37% of r²SCAN+rVV10's value."}, "held_by": "no bond or hydrogen bond, going by distances", "shortest_distances_Å": {"its W to an inhibitor's C": 2.76}, "height_of_its_W_above_the_undisturbed_layer's_highest_heavy_atom_Å": 1.0, "bader_charge_of_the_bound_molecule_e": -0.16}, "reactions": [{"sort": "exchange of its Cl with the face's O–H", "equation": "O–H* + WCl₅ → O–WCl₄* + HCl", "outcome": "DFT converged a saddle.", "doubts": ["Some of these results are doubtful; see the notes after them."], "values": [{"quantity": "energy of the saddle, from the layer and the gas apart", "eV": {"r²SCAN+rVV10": 1.2, "HSE06-D3(BJ)": 1.11, "optB88-vdW": 0.94, "rev-vdW-DF2": 1.22}, "agreement": "The slab's 4 methods with dispersion agree on the sign, and span 0.28 eV, or 23% of r²SCAN+rVV10's value."}, {"quantity": "barrier, from the bound precursor to the saddle", "eV": {"r²SCAN+rVV10": 1.88, "HSE06-D3(BJ)": 1.92, "optB88-vdW": 1.76, "rev-vdW-DF2": 1.78}, "agreement": "The slab's 4 methods with dispersion span 0.16 eV, or 9% of r²SCAN+rVV10's value."}, {"quantity": "that top less the same reaction's on the clean face, each from its own reactants apart, in its own cell and at its own best site, which needn't be the same one", "eV": {"r²SCAN+rVV10": 2.6, "HSE06-D3(BJ)": 2.65, "optB88-vdW": 2.35, "rev-vdW-DF2": 2.43}, "agreement": "The slab's 4 methods with dispersion agree on the sign, and span 0.30 eV, or 12% of r²SCAN+rVV10's value."}, {"quantity": "reaction energy with all the products on the surface, from the layer and the gas apart", "eV": {"r²SCAN+rVV10": 0.28, "HSE06-D3(BJ)": 0.21, "optB88-vdW": 0.02, "rev-vdW-DF2": 0.31}, "agreement": "The slab's 4 methods with dispersion agree on the sign, and span 0.29 eV, or 104% of r²SCAN+rVV10's value."}, {"quantity": "reaction energy with its last product in the gas, from the layer and the gas apart", "eV": {"r²SCAN+rVV10": 0.65, "HSE06-D3(BJ)": 0.46, "optB88-vdW": 0.42, "rev-vdW-DF2": 0.65}, "agreement": "The slab's 4 methods with dispersion agree on the sign, and span 0.23 eV, or 35% of r²SCAN+rVV10's value."}], "states": [{"state": "the reaction's top", "energy_eV": 1.2, "lengths_Å": {"H103–Cl157": 1.44, "W156–O85": 1.99, "O85–H103": 1.38, "W156–Cl157": 3.78}, "height_of_its_W_above_the_undisturbed_layer's_highest_heavy_atom_Å": -1.5, "other_changes_among_the_surface's_own_bonds": "O57–Al73 and Al83–O85 parted", "bonded_neighbours_Å": {"O85": "Al73 1.77, W156 1.99", "H103": "Cl157 1.44", "W156": "O85 1.99, Cl158 2.25, Cl160 2.29, Cl159 2.30, Cl161 2.38, C108 2.42", "Cl157": "H103 1.44"}, "bader_charges_e": {"O85": -1.37, "H103": 0.47, "W156": 2.33, "Cl157": -0.56}, "moments_muB": {"cell": 1.0, "W156": 0.76}, "gap_eV": {"r²SCAN+rVV10": 0.57, "HSE06-D3(BJ)": 1.22}, "dipole_e_Å": -0.82}, {"state": "the products on the surface", "energy_eV": 0.28, "lengths_Å": {"H103–Cl157": 1.49, "W156–O85": 1.8, "O85–H103": 3.66, "W156–Cl157": 4.4}, "height_of_its_W_above_the_undisturbed_layer's_highest_heavy_atom_Å": -1.2, "other_changes_among_the_surface's_own_bonds": "O57–Al73 and Al83–O85 parted", "bonded_neighbours_Å": {"O85": "Al73 1.77, W156 1.80", "H103": "Cl157 1.49, Cl161 1.61", "W156": "O85 1.80, Cl158 2.26, Cl159 2.27, Cl160 2.30, Cl161 2.59, C145 2.59", "Cl157": "H103 1.49, Al89 2.46"}, "bader_charges_e": {"O85": -1.23, "H103": 0.41, "W156": 2.36, "Cl157": -0.6}, "moments_muB": {"cell": 1.0, "W156": 0.76}, "gap_eV": {"r²SCAN+rVV10": 0.94, "HSE06-D3(BJ)": 1.67}, "dipole_e_Å": -0.49}, {"state": "the surface without what leaves", "energy_eV": 0.65, "lengths_Å": {"W156–O85": 1.82}, "height_of_its_W_above_the_undisturbed_layer's_highest_heavy_atom_Å": -1.3, "other_changes_among_the_surface's_own_bonds": "O57–Al73 and Al83–O85 parted", "bonded_neighbours_Å": {"O85": "Al73 1.75, W156 1.82", "W156": "O85 1.82, Cl159 2.27, Cl158 2.27, Cl160 2.33, Cl161 2.48, C145 2.56"}, "bader_charges_e": {"O85": -1.26, "W156": 2.38}, "moments_muB": {"cell": 1.0, "W156": 0.76}, "gap_eV": {"r²SCAN+rVV10": 1.12, "HSE06-D3(BJ)": 1.88}, "dipole_e_Å": -0.8}], "notes_on_the_results": {"doubts": ["Its saddle wasn't followed down to the reactants and the products.", "The search drew one of the face's own O atoms 2.5 Å up, and the energies include that. No barrier to that was calculated.", "The search drew one of the face's own O atoms 2.8 Å up in the products, and the energies include that. No barrier to that was calculated."]}}, {"sort": "an attack at the N that anchors the inhibitor, with a ligand going to the face's Al", "equation": "[C₆H₆N]* + WCl₅ → Cl* + [C₆H₆N]WCl₄", "outcome": "DFT converged a saddle, which in the learned potential leads from the whole precursor to the products. On the way in between the inhibitors, the potential found no hump that lay above both its own top of the reaction and a level 1.1 eV under the gas.", "values": [{"quantity": "energy of the saddle, from the layer and the gas apart", "eV": {"r²SCAN+rVV10": -0.16, "HSE06-D3(BJ)": -0.17, "optB88-vdW": -0.28, "rev-vdW-DF2": 0.04}, "agreement": "The slab's 4 methods with dispersion disagree on the sign, and span 0.32 eV, or 200% of r²SCAN+rVV10's value."}, {"quantity": "barrier, from the bound precursor to the saddle", "eV": {"r²SCAN+rVV10": 0.52, "HSE06-D3(BJ)": 0.63, "optB88-vdW": 0.53, "rev-vdW-DF2": 0.6}, "agreement": "The slab's 4 methods with dispersion span 0.11 eV, or 21% of r²SCAN+rVV10's value."}, {"quantity": "reaction energy with its last product in the gas, from the layer and the gas apart", "eV": {"r²SCAN+rVV10": -0.5, "HSE06-D3(BJ)": -0.53, "optB88-vdW": -0.32, "rev-vdW-DF2": -0.48}, "agreement": "The slab's 4 methods with dispersion agree on the sign, and span 0.21 eV, or 42% of r²SCAN+rVV10's value."}], "notes": ["HSE06-D3(BJ)'s values are less sure, since the program warned of the reaction's top (dispersion reference change, gap may close)."], "states": [{"state": "the reaction's top", "energy_eV": -0.16, "lengths_Å": {"W156–N104": 3.04, "Cl157–Al75": 3.67, "W156–Cl157": 2.51, "N104–Al75": 1.87}, "height_of_its_W_above_the_undisturbed_layer's_highest_heavy_atom_Å": -2.0, "bonded_neighbours_Å": {"Al75": "O90 1.78, O77 1.84, O79 2.01, N104 1.87, N130 2.09", "N104": "H111 1.02, C105 1.36, Al75 1.87", "W156": "Cl158 2.30, Cl161 2.31, Cl159 2.31, Cl160 2.37, Cl157 2.51, C110 2.47, C105 2.66", "Cl157": "W156 2.51"}, "bader_charges_e": {"Al75": 2.56, "N104": -1.47, "W156": 2.16, "Cl157": -0.66}, "moments_muB": {"cell": 1.0, "W156": 1.06, "N143": -0.11}, "gap_eV": {"r²SCAN+rVV10": 0.22, "HSE06-D3(BJ)": 0.38}, "dipole_e_Å": -0.34}, {"state": "the surface without what leaves", "energy_eV": -0.5, "lengths_Å": {"Cl157–Al75": 2.16}, "bonded_neighbours_Å": {"Al75": "O90 1.78, O77 1.86, O79 1.98, N130 2.04, Cl157 2.16", "Cl157": "Al75 2.16"}, "bader_charges_e": {"Al75": 2.55, "Cl157": -0.85}, "gap_eV": {"r²SCAN+rVV10": 2.3, "HSE06-D3(BJ)": 2.95}, "dipole_e_Å": -0.68}], "positions_Å": {"the reaction's top": "Al75 9.17 2.54 15.82; O77 9.29 0.91 14.96; O79 10.57 2.89 14.43; O90 8.60 4.14 15.30; N104 10.02 3.03 17.40; C105 10.25 2.58 18.66; C110 10.70 3.46 19.69; H111 10.13 4.04 17.36; N130 7.45 1.64 16.60; W156 12.85 3.13 18.51; Cl157 12.51 1.36 16.76; Cl158 13.39 1.32 19.83; Cl159 14.88 3.37 17.43; Cl160 12.22 5.15 17.44; Cl161 13.59 4.38 20.30"}, "notes_on_the_results": {"doubts": ["In the learned potential its products didn't keep the equation's bonds while they lay together on the surface, so only their energy apart is given."]}}], "not_searched": ["The clean face's reaction WCl₅ → WCl₄* + Cl* wasn't searched here."], "rates": {"celsius": [250, 400, 550], "gas_pressure_Pa": 10, "log10_collisions_with_a_site_per_second": [4.1, 4.0, 4.0], "the_whole_molecule": {"vibrations": "estimated", "entropy_of_adsorption_J_per_mol_K_at_400_C_and_1_bar": -170, "desorption": {"log10_prefactor_per_second_at_400_C": 16.7, "arrhenius_activation_energy_eV_at_400_C": {"r²SCAN+rVV10": 0.54, "optB88-vdW": 0.67, "HSE06-D3(BJ)": 0.66}, "log10_rate_constant_per_second": {"r²SCAN+rVV10": [11.5, 12.6, "at once"], "rev-vdW-DF2": [12.6, "at once", "at once"], "optB88-vdW": [10.2, 11.7, 12.6], "HSE06-D3(BJ)": [10.3, 11.7, 12.6], "spread": [2.4, null, null]}}, "log10_share_of_sites_taken_if_it_did_not_react": {"r²SCAN+rVV10": [-7.4, -8.6, -9.4], "rev-vdW-DF2": [-8.5, -9.5, -10.1], "optB88-vdW": [-6.1, -7.6, -8.6], "HSE06-D3(BJ)": [-6.2, -7.7, -8.6], "spread": [2.4, 1.9, 1.5]}}, "reactions": [{"equation": "O–H* + WCl₅ → O–WCl₄* + HCl", "vibrations": "from the clean face and estimated", "over_its_transition_state_from_the_bound_molecule": {"log10_prefactor_per_second_at_400_C": 12.1, "log10_rate_constant_per_second": {"r²SCAN+rVV10": [-4.7, -1.0, 1.4], "rev-vdW-DF2": [-3.8, -0.3, 2.0], "optB88-vdW": [-3.5, -0.1, 2.2], "HSE06-D3(BJ)": [-5.1, -1.3, 1.2], "spread": [1.6, 1.2, 1.0]}}, "log10_rate_per_site_per_second_if_it_were_the_only_reaction": {"r²SCAN+rVV10": [-12.1, -9.6, -8.0], "rev-vdW-DF2": [-12.4, -9.8, -8.1], "optB88-vdW": [-9.7, -7.7, -6.4], "HSE06-D3(BJ)": [-11.3, -9.0, -7.5], "spread": [2.7, 2.1, 1.7]}}, {"equation": "[C₆H₆N]* + WCl₅ → Cl* + [C₆H₆N]WCl₄, where the inhibitor's group is in square brackets", "vibrations": "calculated and estimated", "over_its_transition_state_from_the_bound_molecule": {"log10_prefactor_per_second_at_400_C": 10.8, "arrhenius_activation_energy_eV_at_400_C": {"r²SCAN+rVV10": 0.52, "rev-vdW-DF2": 0.6, "optB88-vdW": 0.53, "HSE06-D3(BJ)": 0.63}, "log10_rate_constant_per_second": {"r²SCAN+rVV10": [5.8, 6.9, 7.7], "rev-vdW-DF2": [5.1, 6.4, 7.2], "optB88-vdW": [5.7, 6.9, 7.6], "HSE06-D3(BJ)": [4.8, 6.1, 7.0], "spread": [1.0, 0.8, 0.7]}}, "log10_chance_that_a_colliding_molecule_reacts_before_it_leaves": {"r²SCAN+rVV10": [-5.6, -5.7, -5.7], "rev-vdW-DF2": [-7.5, -7.2, -6.9], "optB88-vdW": [-4.5, -4.8, -5.0], "HSE06-D3(BJ)": [-5.5, -5.6, -5.6], "spread": [3.0, 2.4, 1.9]}, "log10_rate_per_site_per_second_if_it_were_the_only_reaction": {"r²SCAN+rVV10": [-1.5, -1.7, -1.7], "rev-vdW-DF2": [-3.5, -3.2, -2.9], "optB88-vdW": [-0.4, -0.8, -1.0], "HSE06-D3(BJ)": [-1.4, -1.6, -1.7], "spread": [3.1, 2.4, 1.9]}}]}, "notes_on_the_results": {"doubts": ["D3's coefficients for W switch near these structures, by a step of about 0.10 eV for each such atom, so HSE06-D3(BJ)'s values are less sure."]}}, "run_times": ["annealing of the layer with the learned potential PET-MAD and D3(BJ), 2 runs (155 to 166 atoms): 457 to 571 s each on 16 vCPUs (AMD EPYC).", "search for the precursor's poses on the layer with the learned potential PET-MAD and D3(BJ), 2 runs (161 to 172 atoms): 631 to 791 s each on 16 vCPUs (Intel Xeon).", "search for the precursor's reaction in the layer with the learned potential PET-MAD and D3(BJ), 5 runs (161 to 172 atoms): 3,733 to 9,607 s each on 16 vCPUs (AMD EPYC).", "r²SCAN+rVV10 relaxation of a molecule in the DFT code, with the learned potential PET-MAD choosing the steps, 2 runs (2 to 6 atoms): 15 to 269 s each on 8 vCPUs (AMD EPYC, Intel Xeon).", "r²SCAN+rVV10 single point of a molecule in the DFT code, with a search for lower electronic states, 2 runs (2 to 6 atoms): 16 to 47 s each on 8 vCPUs (AMD EPYC).", "r²SCAN+rVV10 relaxation, with the learned potential PET-MAD choosing the steps, 13 runs (143 to 172 atoms): 28 to 1,753 s each on 16 vCPUs (AMD EPYC, Intel Xeon).", "anneals by molecular dynamics, and relaxations with a learned potential, and not DFT, 5 runs (161 to 172 atoms): 133 to 218 s each on one shared H100.", "r²SCAN+rVV10 single point, with a search for lower electronic states, 14 runs (143 to 172 atoms): 78 to 371 s each on 16 vCPUs (AMD EPYC, Intel Xeon).", "r²SCAN+rVV10 held relaxation, with the learned potential PET-MAD choosing the steps, 2 runs (172 atoms): 318 to 574 s each on 16 vCPUs (AMD EPYC, Intel Xeon).", "r²SCAN+rVV10 search for a saddle in the DFT code, with the learned potential PET-MAD choosing the steps, 4 runs (161 to 172 atoms): 395 to 1,520 s each on 16 vCPUs (AMD EPYC, Intel Xeon).", "r²SCAN+rVV10 relaxation of a molecule in the DFT code, with the learned potential PET-MAD choosing the steps, 2 runs (18 atoms): 89 to 98 s each on 16 vCPUs (AMD EPYC).", "r²SCAN+rVV10 single point of a molecule in the DFT code, with a search for lower electronic states, 2 runs (18 atoms): 41 to 68 s each on 16 vCPUs (AMD EPYC, Intel Xeon).", "rev-vdW-DF2 single point, with a search for lower electronic states, 2 runs (155 to 166 atoms): 64 to 81 s each on 16 vCPUs (AMD EPYC).", "optB88-vdW single point, with a search for lower electronic states, 2 runs (155 to 166 atoms): 75 to 77 s each on 16 vCPUs (AMD EPYC).", "HSE06-D3(BJ) single point, with a search for lower electronic states, 2 runs (155 to 166 atoms): 16 to 18 s each on one H200.", "rev-vdW-DF2 single point of a molecule in the DFT code, with a search for lower electronic states, 2 runs (2 to 6 atoms): 15 to 43 s each on 8 vCPUs (AMD EPYC).", "optB88-vdW single point of a molecule in the DFT code, with a search for lower electronic states, 2 runs (2 to 6 atoms): 11 to 40 s each on 8 vCPUs (AMD EPYC).", "HSE06-D3(BJ) single point of a molecule in the DFT code, with a search for lower electronic states, 3 runs (6 to 18 atoms): 43 to 100 s each on 16 vCPUs (AMD EPYC, Intel Xeon).", "rev-vdW-DF2 single point of a molecule in the DFT code, with a search for lower electronic states, 2 runs (18 atoms): 85 to 101 s each on 16 vCPUs (Intel Xeon).", "optB88-vdW single point of a molecule in the DFT code, with a search for lower electronic states, 2 runs (18 atoms): 77 to 83 s each on 16 vCPUs (Intel Xeon).", "rev-vdW-DF2 single points on 6 structures in the DFT code, with a search for lower electronic states, 2 runs (161 to 172 atoms): 940 to 1,442 s each on 16 vCPUs (Intel Xeon).", "optB88-vdW single points on 6 structures in the DFT code, with a search for lower electronic states, 2 runs (161 to 172 atoms): 452 to 1,001 s each on 16 vCPUs (AMD EPYC, Intel Xeon).", "HSE06-D3(BJ) single points on 6 structures in the DFT code, with a search for lower electronic states, 2 runs (161 to 172 atoms): 1,659 to 4,188 s each on 16 vCPUs (AMD EPYC, Intel Xeon).", "HSE06-D3(BJ) single point of a molecule in the DFT code, with a search for lower electronic states (2 atoms): 14 s on 8 vCPUs (AMD EPYC).", "r²SCAN+rVV10 force constants by finite differences in the DFT code, 2 runs (155 to 161 atoms): 318 to 1,187 s each on 16 vCPUs (AMD EPYC).", "r²SCAN+rVV10 force constants by finite differences in the DFT code (6 atoms): 351 s on 8 vCPUs (AMD EPYC)."]}